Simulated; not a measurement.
{"material": "monolayer HfS₂ on NiSi₂(111)", "family": "contacts to monolayer semiconductors", "design": {"channel": "HfS2", "contact": "NiSi2", "face": null}, "system": "monolayer HfS₂ on NiSi₂(111)", "channel": "HfS₂", "contact": "NiSi₂", "contact_structure": "fluorite", "contact_face": "(111)", "method": "One unstrained sheet on a slab of the contact, relaxed in r²SCAN+rVV10 by our DFT code, with 0.1 eV of Gaussian smearing, from a structure that the learned potential PET-MAD had chosen and relaxed. The free sheet's HSE06 band edges, with spin–orbit shifts from r²SCAN in VASP, are placed by the electrostatic potential at the sheet's innermost atoms. The values are the cells' weighted mean.", "check_against_measurements": {"summary": "Against published spectra of 18 monolayers on clean conductors (such as those of Bruix et al.), hole barriers were 0.20 eV off (root mean square, and 0.64 at worst), and the change from one channel to another 0.13 eV off, while three monolayer transistors' electron barriers (Xing et al. and Liu et al.) were 0.16 to 0.63 eV under the calculated ones. The change from one contact to another is much less sure: in those spectra it was 0.23 eV off, no better than predicting no change (0.20), and in devices, mostly of thicker flakes that were calculated as one sheet, it was 0.34 eV off against 0.42, a gain that rests on one laboratory's series, with only 5 of 14 large calculated changes measured at half their size or more. One more measured contact gave no result, as its relaxation didn't settle. A later comparison, with one spectrum each of MoSSe, WSSe, PtTe₂, phosphorene, arsenene and PbI₂ (such as that of Sakano et al.), was worse: their hole barriers were 0.38 eV off (0.73 for phosphorene), and a change of channel 0.41 eV, against 0.73 for predicting none. Beyond those, only the dichalcogenides of Mo and W, PtSe₂, InSe and GaSe were compared. The other properties, the metallic compounds and most of the other contacts weren't.", "properties": {"electron barrier": {"bar": "missed, with an error of 0.23 eV in a change of contact in spectra, against 0.20 for predicting no change, though it met the bar in devices and, over all the spectra, for a change of channel", "least_change_taken_as_resolved": "0.45 eV"}, "hole barrier": {"bar": "missed, with an error of 0.23 eV in a change of contact in spectra, against 0.20 for predicting no change, though it met the bar in devices and, over all the spectra, for a change of channel", "least_change_taken_as_resolved": "0.45 eV"}}, "failed": {"a barrier's change between two contacts, against spectra": "an error in a change of 0.23 eV, against a bar of 0.40 and 0.20 for predicting no change, though it beat that against devices"}}, "limits": "This is an ideal, clean and static contact to an undoped sheet, unlike a metal that is evaporated straight onto one. The free sheet's edges are moved rigidly, which leaves out the contact's screening of the gap and the mixing of their states. Barriers read from transistors can be far lower. Only pure Fe, Co and Ni have spin, and no charge density wave is looked for. The sheet can shift one thin slab's work function by up to about 0.3 eV.", "definitions": "The electron barrier is the sheet's conduction edge less the Fermi level, and the hole barrier the Fermi level less its valence edge. The spacing is between the two facing planes of atoms. The work of separation parts the two without letting either relax.", "free_sheet": {"structure": "1T", "lattice_A": [3.633, 3.633], "ionisation_energy_eV": 6.946, "electron_affinity_eV": 4.893}, "values": {"electron_barrier_eV": 0.337, "hole_barrier_eV": 1.717, "work_function_of_slab_underside_eV": 4.641, "vacuum_level_change_on_adding_sheet_eV": 0.548, "rigid_work_of_separation_J_per_m2": 0.375, "spacing_between_outer_planes_A": 2.862}, "cells": [{"contact_thickness": "9 planes", "contact_strains": [-0.0051, -0.0051], "area_A2": 148.61, "weight": 0.5, "values": {"electron_barrier_eV": 0.332, "hole_barrier_eV": 1.721, "work_function_of_slab_underside_eV": 4.624, "vacuum_level_change_on_adding_sheet_eV": 0.56, "rigid_work_of_separation_J_per_m2": 0.373, "spacing_between_outer_planes_A": 2.877}, "largest_force_eV_per_A": 0.01, "structure_from_learned_potential": {"cell_A": [[-3.633, 12.586, 0.0], [-9.083, -9.439, 0.0], [0.0, 0.0, 27.452]], "symbols": ["Hf", "S", "S", "Hf", "S", "S", "Hf", "S", "S", "Hf", "S", "S", "Hf", "S", "S", "Hf", "S", "S", "Hf", "S", "S", "Hf", "S", "S", "Hf", "S", "S", "Hf", "S", "S", "Hf", "S", "S", "Hf", "S", "S", "Hf", "S", "S", "Si", "Si", "Si", "Si", "Si", "Si", "Si", "Si", "Si", "Si", "Si", "Si", "Ni", "Ni", "Ni", "Ni", "Ni", "Ni", "Ni", "Ni", "Ni", "Ni", "Ni", "Ni", "Si", "Si", "Si", "Si", "Si", "Si", "Si", "Si", "Si", "Si", "Si", "Si", "Si", "Si", "Si", "Si", "Si", "Si", "Si", "Si", "Si", "Si", "Si", "Si", "Ni", "Ni", "Ni", "Ni", "Ni", "Ni", "Ni", "Ni", "Ni", "Ni", "Ni", "Ni", "Si", "Si", "Si", "Si", "Si", "Si", "Si", "Si", "Si", "Si", "Si", "Si", "Si", "Si", "Si", "Si", "Si", "Si", "Si", "Si", "Si", "Si", "Si", "Si", "Ni", "Ni", "Ni", "Ni", "Ni", "Ni", "Ni", "Ni", "Ni", "Ni", "Ni", "Ni", "Si", "Si", "Si", "Si", "Si", "Si", "Si", "Si", "Si", "Si", "Si", "Si"], "positions_A": [[-18.509, -4.666, 18.949], [-18.496, -2.583, 20.392], [-16.691, -3.636, 17.5], [-20.336, -1.524, 19.002], [-20.296, 0.553, 20.451], [-18.523, -0.506, 17.53], [-22.141, 1.609, 19.06], [-22.15, 3.734, 20.452], [-20.337, 2.628, 17.579], [-16.678, -1.543, 18.952], [-16.643, 0.566, 20.367], [-14.83, -0.501, 17.488], [-18.505, 1.579, 18.98], [-18.474, 3.694, 20.388], [-16.687, 2.604, 17.439], [-20.329, 4.742, 19.009], [-20.334, 6.867, 20.395], [-18.538, 5.765, 17.489], [-14.846, 1.597, 18.908], [-14.869, 3.707, 20.309], [-13.011, 2.681, 17.43], [-16.712, 4.734, 18.909], [-16.706, 6.81, 20.36], [-14.921, 5.82, 17.426], [-18.521, 7.892, 18.95], [-18.513, 9.985, 20.393], [-16.705, 8.97, 17.522], [-11.212, 1.626, 18.975], [-11.27, 3.746, 20.361], [-9.398, 2.656, 17.528], [-13.061, 4.782, 18.9], [-13.089, 6.831, 20.376], [-11.255, 5.851, 17.48], [-14.904, 7.916, 18.965], [-14.896, 9.972, 20.446], [-13.079, 8.98, 17.569], [-16.676, 11.05, 19.002], [-16.692, 13.179, 20.383], [-14.839, 12.1, 17.574], [-0.019, -0.023, 14.779], [-1.806, 6.283, 14.704], [-2.689, 2.622, 14.778], [-3.644, -1.018, 14.774], [-4.537, -4.715, 14.727], [-4.575, 8.922, 14.736], [-5.439, 5.246, 14.727], [-6.333, 1.604, 14.733], [-7.255, -2.089, 14.702], [-8.155, -5.804, 14.739], [-9.083, 4.192, 14.728], [-10.002, 0.527, 14.703], [-4.221, 1.074, 13.966], [-6.054, 7.328, 13.947], [-6.971, 3.679, 13.949], [-7.868, 0.022, 13.959], [-8.756, -3.688, 13.959], [-5.126, -2.599, 13.959], [-6.04, -6.291, 13.948], [-10.628, 2.624, 13.96], [-11.524, -1.062, 13.958], [-3.313, 4.691, 13.96], [-9.674, -7.367, 13.967], [-1.54, -1.572, 13.964], [-2.116, 0.524, 13.237], [-3.935, 6.798, 13.227], [-4.849, 3.154, 13.225], [-5.747, -0.506, 13.234], [-6.64, -4.19, 13.227], [-3.026, -3.157, 13.224], [-7.567, 5.768, 13.216], [-8.492, 2.109, 13.228], [-9.383, -1.576, 13.237], [-1.193, 4.183, 13.233], [-7.559, -7.864, 13.225], [-12.127, 1.041, 13.232], [-10.597, 2.622, 11.658], [-8.78, -3.671, 11.658], [-0.606, 2.098, 11.658], [-1.514, -1.573, 11.658], [-6.055, 7.342, 11.658], [-2.422, 8.391, 11.658], [-3.33, 4.72, 11.658], [-4.239, 1.049, 11.658], [-5.147, -2.622, 11.658], [-6.055, -6.293, 11.658], [-6.964, 3.671, 11.658], [-7.872, 0.0, 11.658], [-2.119, 0.524, 10.868], [-3.936, 6.817, 10.868], [-4.844, 3.146, 10.868], [-5.753, -0.524, 10.868], [-6.661, -4.195, 10.868], [-3.028, -3.146, 10.868], [-7.569, 5.768, 10.868], [-8.478, 2.098, 10.868], [-9.386, -1.573, 10.868], [-1.211, 4.195, 10.868], [-7.569, -7.866, 10.868], [-12.111, 1.049, 10.868], [0.0, 0.0, 10.074], [-1.817, 6.293, 10.074], [-2.725, 2.622, 10.074], [-3.633, -1.049, 10.074], [-4.542, -4.72, 10.074], [-4.542, 8.915, 10.074], [-5.45, 5.244, 10.074], [-6.358, 1.573, 10.074], [-7.266, -2.098, 10.074], [-8.175, -5.768, 10.074], [-9.083, 4.195, 10.074], [-9.991, 0.524, 10.074], [-8.478, 2.098, 8.504], [-6.661, -4.195, 8.504], [-11.202, 4.72, 8.504], [-3.028, 10.488, 8.504], [-3.936, 6.817, 8.504], [-9.386, -1.573, 8.504], [-1.211, 4.195, 8.504], [-2.119, 0.524, 8.504], [-3.028, -3.146, 8.504], [-7.569, 5.768, 8.504], [-4.844, 3.146, 8.504], [-5.753, -0.524, 8.504], [0.0, 0.0, 7.765], [-1.817, 6.293, 7.765], [-2.725, 2.622, 7.765], [-3.633, -1.049, 7.765], [-4.542, -4.72, 7.765], [-4.542, 8.915, 7.765], [-5.45, 5.244, 7.765], [-6.358, 1.573, 7.765], [-7.266, -2.098, 7.765], [-8.175, -5.768, 7.765], [-9.083, 4.195, 7.765], [-9.991, 0.524, 7.765], [-10.597, 2.622, 7.0], [-8.78, -3.671, 7.0], [-0.606, 2.098, 7.0], [-1.514, -1.573, 7.0], [-6.055, 7.342, 7.0], [-2.422, 8.391, 7.0], [-3.33, 4.72, 7.0], [-4.239, 1.049, 7.0], [-5.147, -2.622, 7.0], [-6.055, -6.293, 7.0], [-6.964, 3.671, 7.0], [-7.872, 0.0, 7.0]]}, "structure_after_dft": {"cell_A": [[-3.633, 12.586, 0.0], [-9.083, -9.439, 0.0], [0.0, 0.0, 27.452]], "symbols": ["Hf", "S", "S", "Hf", "S", "S", "Hf", "S", "S", "Hf", "S", "S", "Hf", "S", "S", "Hf", "S", "S", "Hf", "S", "S", "Hf", "S", "S", "Hf", "S", "S", "Hf", "S", "S", "Hf", "S", "S", "Hf", "S", "S", "Hf", "S", "S", "Si", "Si", "Si", "Si", "Si", "Si", "Si", "Si", "Si", "Si", "Si", "Si", "Ni", "Ni", "Ni", "Ni", "Ni", "Ni", "Ni", "Ni", "Ni", "Ni", "Ni", "Ni", "Si", "Si", "Si", "Si", "Si", "Si", "Si", "Si", "Si", "Si", "Si", "Si", "Si", "Si", "Si", "Si", "Si", "Si", "Si", "Si", "Si", "Si", "Si", "Si", "Ni", "Ni", "Ni", "Ni", "Ni", "Ni", "Ni", "Ni", "Ni", "Ni", "Ni", "Ni", "Si", "Si", "Si", "Si", "Si", "Si", "Si", "Si", "Si", "Si", "Si", "Si", "Si", "Si", "Si", "Si", "Si", "Si", "Si", "Si", "Si", "Si", "Si", "Si", "Ni", "Ni", "Ni", "Ni", "Ni", "Ni", "Ni", "Ni", "Ni", "Ni", "Ni", "Ni", "Si", "Si", "Si", "Si", "Si", "Si", "Si", "Si", "Si", "Si", "Si", "Si"], "positions_A": [[-18.507, -4.673, 18.966], [-18.5, -2.588, 20.407], [-16.69, -3.635, 17.512], [-20.335, -1.529, 19.0], [-20.308, 0.553, 20.452], [-18.524, -0.501, 17.535], [-22.141, 1.61, 19.042], [-22.143, 3.726, 20.453], [-20.333, 2.636, 17.57], [-16.684, -1.541, 18.968], [-16.667, 0.56, 20.393], [-14.852, -0.491, 17.508], [-18.506, 1.589, 18.987], [-18.488, 3.7, 20.407], [-16.691, 2.624, 17.477], [-20.324, 4.745, 19.003], [-20.327, 6.864, 20.408], [-18.521, 5.783, 17.508], [-14.857, 1.604, 18.95], [-14.872, 3.708, 20.359], [-13.027, 2.673, 17.473], [-16.703, 4.742, 18.95], [-16.701, 6.834, 20.389], [-14.902, 5.819, 17.47], [-18.516, 7.897, 18.967], [-18.513, 9.993, 20.407], [-16.697, 8.972, 17.531], [-11.223, 1.621, 18.986], [-11.253, 3.729, 20.39], [-9.402, 2.652, 17.534], [-13.061, 4.772, 18.947], [-13.074, 6.841, 20.401], [-11.251, 5.829, 17.503], [-14.894, 7.911, 18.981], [-14.891, 9.987, 20.448], [-13.074, 8.974, 17.565], [-16.681, 11.054, 18.999], [-16.694, 13.166, 20.404], [-14.849, 12.103, 17.567], [-0.015, -0.008, 14.693], [-1.819, 6.284, 14.622], [-2.71, 2.616, 14.695], [-3.635, -1.032, 14.688], [-4.541, -4.719, 14.614], [-4.559, 8.922, 14.638], [-5.448, 5.243, 14.617], [-6.343, 1.586, 14.64], [-7.259, -2.098, 14.62], [-8.172, -5.79, 14.645], [-9.086, 4.194, 14.618], [-9.997, 0.53, 14.62], [-4.23, 1.06, 13.927], [-6.056, 7.335, 13.918], [-6.97, 3.676, 13.919], [-7.871, 0.013, 13.92], [-8.769, -3.68, 13.92], [-5.135, -2.61, 13.923], [-6.05, -6.291, 13.919], [-10.616, 2.626, 13.923], [-11.516, -1.056, 13.92], [-3.325, 4.703, 13.923], [-9.685, -7.354, 13.928], [-1.527, -1.571, 13.927], [-2.12, 0.525, 13.224], [-3.935, 6.806, 13.214], [-4.843, 3.143, 13.215], [-5.744, -0.515, 13.222], [-6.653, -4.19, 13.214], [-3.024, -3.143, 13.213], [-7.57, 5.769, 13.203], [-8.487, 2.102, 13.215], [-9.385, -1.574, 13.224], [-1.207, 4.183, 13.222], [-7.575, -7.865, 13.215], [-12.123, 1.051, 13.222], [-10.597, 2.622, 11.641], [-8.78, -3.671, 11.641], [-0.606, 2.098, 11.641], [-1.514, -1.573, 11.641], [-6.055, 7.342, 11.641], [-2.422, 8.391, 11.641], [-3.33, 4.72, 11.641], [-4.239, 1.049, 11.641], [-5.147, -2.622, 11.641], [-6.055, -6.293, 11.641], [-6.964, 3.671, 11.641], [-7.872, 0.0, 11.641], [-2.119, 0.524, 10.85], [-3.936, 6.817, 10.85], [-4.844, 3.146, 10.85], [-5.753, -0.524, 10.85], [-6.661, -4.195, 10.85], [-3.028, -3.146, 10.85], [-7.569, 5.768, 10.85], [-8.478, 2.098, 10.85], [-9.386, -1.573, 10.85], [-1.211, 4.195, 10.85], [-7.569, -7.866, 10.85], [-12.111, 1.049, 10.85], [0.0, 0.0, 10.077], [-1.817, 6.293, 10.077], [-2.725, 2.622, 10.077], [-3.633, -1.049, 10.077], [-4.542, -4.72, 10.077], [-4.542, 8.915, 10.077], [-5.45, 5.244, 10.077], [-6.358, 1.573, 10.077], [-7.266, -2.098, 10.077], [-8.175, -5.768, 10.077], [-9.083, 4.195, 10.077], [-9.991, 0.524, 10.077], [-8.478, 2.098, 8.499], [-6.661, -4.195, 8.499], [-11.202, 4.72, 8.499], [-3.028, 10.488, 8.499], [-3.936, 6.817, 8.499], [-9.386, -1.573, 8.499], [-1.211, 4.195, 8.499], [-2.119, 0.524, 8.499], [-3.028, -3.146, 8.499], [-7.569, 5.768, 8.499], [-4.844, 3.146, 8.499], [-5.753, -0.524, 8.499], [0.0, 0.0, 7.785], [-1.817, 6.293, 7.785], [-2.725, 2.622, 7.785], [-3.633, -1.049, 7.785], [-4.542, -4.72, 7.785], [-4.542, 8.915, 7.785], [-5.45, 5.244, 7.785], [-6.358, 1.573, 7.785], [-7.266, -2.098, 7.785], [-8.175, -5.768, 7.785], [-9.083, 4.195, 7.785], [-9.991, 0.524, 7.785], [-10.597, 2.622, 7.092], [-8.78, -3.671, 7.092], [-0.606, 2.098, 7.092], [-1.514, -1.573, 7.092], [-6.055, 7.342, 7.092], [-2.422, 8.391, 7.092], [-3.33, 4.72, 7.092], [-4.239, 1.049, 7.092], [-5.147, -2.622, 7.092], [-6.055, -6.293, 7.092], [-6.964, 3.671, 7.092], [-7.872, 0.0, 7.092]]}}, {"contact_thickness": "12 planes", "contact_strains": [-0.0051, -0.0051], "area_A2": 148.61, "weight": 0.5, "values": {"electron_barrier_eV": 0.341, "hole_barrier_eV": 1.712, "work_function_of_slab_underside_eV": 4.659, "vacuum_level_change_on_adding_sheet_eV": 0.536, "rigid_work_of_separation_J_per_m2": 0.377, "spacing_between_outer_planes_A": 2.848}, "largest_force_eV_per_A": 0.005, "structure_from_learned_potential": {"cell_A": [[-3.633, 12.586, 0.0], [-9.083, -9.439, 0.0], [0.0, 0.0, 30.576]], "symbols": ["Hf", "S", "S", "Hf", "S", "S", "Hf", "S", "S", "Hf", "S", "S", "Hf", "S", "S", "Hf", "S", "S", "Hf", "S", "S", "Hf", "S", "S", "Hf", "S", "S", "Hf", "S", "S", "Hf", "S", "S", "Hf", "S", "S", "Hf", "S", "S", "Si", "Si", "Si", "Si", "Si", "Si", "Si", "Si", "Si", "Si", "Si", "Si", "Ni", "Ni", "Ni", "Ni", "Ni", "Ni", "Ni", "Ni", "Ni", "Ni", "Ni", "Ni", "Si", "Si", "Si", "Si", "Si", "Si", "Si", "Si", "Si", "Si", "Si", "Si", "Si", "Si", "Si", "Si", "Si", "Si", "Si", "Si", "Si", "Si", "Si", "Si", "Ni", "Ni", "Ni", "Ni", "Ni", "Ni", "Ni", "Ni", "Ni", "Ni", "Ni", "Ni", "Si", "Si", "Si", "Si", "Si", "Si", "Si", "Si", "Si", "Si", "Si", "Si", "Si", "Si", "Si", "Si", "Si", "Si", "Si", "Si", "Si", "Si", "Si", "Si", "Ni", "Ni", "Ni", "Ni", "Ni", "Ni", "Ni", "Ni", "Ni", "Ni", "Ni", "Ni", "Si", "Si", "Si", "Si", "Si", "Si", "Si", "Si", "Si", "Si", "Si", "Si", "Si", "Si", "Si", "Si", "Si", "Si", "Si", "Si", "Si", "Si", "Si", "Si", "Ni", "Ni", "Ni", "Ni", "Ni", "Ni", "Ni", "Ni", "Ni", "Ni", "Ni", "Ni", "Si", "Si", "Si", "Si", "Si", "Si", "Si", "Si", "Si", "Si", "Si", "Si"], "positions_A": [[-18.51, -4.668, 22.077], [-18.497, -2.584, 23.52], [-16.691, -3.636, 20.628], [-20.336, -1.525, 22.127], [-20.299, 0.553, 23.576], [-18.523, -0.505, 20.657], [-22.142, 1.609, 22.182], [-22.15, 3.732, 23.576], [-20.337, 2.629, 20.704], [-16.679, -1.543, 22.08], [-16.646, 0.565, 23.496], [-14.833, -0.5, 20.617], [-18.506, 1.58, 22.107], [-18.476, 3.694, 23.516], [-16.688, 2.606, 20.571], [-20.329, 4.742, 22.134], [-20.334, 6.866, 23.522], [-18.537, 5.767, 20.619], [-14.848, 1.598, 22.039], [-14.87, 3.706, 23.441], [-13.014, 2.678, 20.563], [-16.711, 4.735, 22.04], [-16.706, 6.812, 23.49], [-14.919, 5.819, 20.559], [-18.521, 7.892, 22.079], [-18.513, 9.986, 23.52], [-16.704, 8.969, 20.65], [-11.215, 1.624, 22.102], [-11.268, 3.743, 23.49], [-9.4, 2.655, 20.655], [-13.061, 4.78, 22.031], [-13.088, 6.832, 23.505], [-11.254, 5.848, 20.609], [-14.903, 7.914, 22.093], [-14.895, 9.974, 23.57], [-13.078, 8.977, 20.694], [-16.677, 11.05, 22.128], [-16.692, 13.177, 23.511], [-14.842, 12.099, 20.699], [-0.018, -0.022, 17.889], [-1.807, 6.284, 17.818], [-2.692, 2.621, 17.888], [-3.644, -1.02, 17.883], [-4.538, -4.716, 17.84], [-4.574, 8.922, 17.848], [-5.44, 5.246, 17.839], [-6.334, 1.602, 17.846], [-7.256, -2.09, 17.816], [-8.156, -5.803, 17.852], [-9.083, 4.193, 17.841], [-10.001, 0.528, 17.817], [-4.222, 1.073, 17.075], [-6.055, 7.328, 17.057], [-6.971, 3.678, 17.059], [-7.869, 0.02, 17.068], [-8.758, -3.688, 17.069], [-5.127, -2.601, 17.068], [-6.042, -6.292, 17.058], [-10.627, 2.624, 17.07], [-11.524, -1.061, 17.068], [-3.315, 4.692, 17.069], [-9.676, -7.366, 17.076], [-1.54, -1.572, 17.074], [-2.118, 0.524, 16.347], [-3.936, 6.799, 16.339], [-4.85, 3.153, 16.337], [-5.748, -0.508, 16.346], [-6.642, -4.19, 16.34], [-3.027, -3.156, 16.336], [-7.568, 5.768, 16.328], [-8.492, 2.108, 16.341], [-9.384, -1.576, 16.35], [-1.195, 4.184, 16.346], [-7.56, -7.864, 16.337], [-12.126, 1.041, 16.345], [-10.597, 2.622, 14.777], [-8.78, -3.671, 14.777], [-0.606, 2.098, 14.777], [-1.514, -1.573, 14.777], [-6.055, 7.342, 14.777], [-2.422, 8.391, 14.777], [-3.33, 4.72, 14.777], [-4.239, 1.049, 14.777], [-5.147, -2.622, 14.777], [-6.055, -6.293, 14.777], [-6.964, 3.671, 14.777], [-7.872, 0.0, 14.777], [-2.119, 0.524, 13.97], [-3.936, 6.817, 13.97], [-4.844, 3.146, 13.97], [-5.753, -0.524, 13.97], [-6.661, -4.195, 13.97], [-3.028, -3.146, 13.97], [-7.569, 5.768, 13.97], [-8.478, 2.098, 13.97], [-9.386, -1.573, 13.97], [-1.211, 4.195, 13.97], [-7.569, -7.866, 13.97], [-12.111, 1.049, 13.97], [0.0, 0.0, 13.201], [-1.817, 6.293, 13.201], [-2.725, 2.622, 13.201], [-3.633, -1.049, 13.201], [-4.542, -4.72, 13.201], [-4.542, 8.915, 13.201], [-5.45, 5.244, 13.201], [-6.358, 1.573, 13.201], [-7.266, -2.098, 13.201], [-8.175, -5.768, 13.201], [-9.083, 4.195, 13.201], [-9.991, 0.524, 13.201], [-8.478, 2.098, 11.646], [-6.661, -4.195, 11.646], [-11.202, 4.72, 11.646], [-3.028, 10.488, 11.646], [-3.936, 6.817, 11.646], [-9.386, -1.573, 11.646], [-1.211, 4.195, 11.646], [-2.119, 0.524, 11.646], [-3.028, -3.146, 11.646], [-7.569, 5.768, 11.646], [-4.844, 3.146, 11.646], [-5.753, -0.524, 11.646], [0.0, 0.0, 10.88], [-1.817, 6.293, 10.88], [-2.725, 2.622, 10.88], [-3.633, -1.049, 10.88], [-4.542, -4.72, 10.88], [-4.542, 8.915, 10.88], [-5.45, 5.244, 10.88], [-6.358, 1.573, 10.88], [-7.266, -2.098, 10.88], [-8.175, -5.768, 10.88], [-9.083, 4.195, 10.88], [-9.991, 0.524, 10.88], [-10.597, 2.622, 10.07], [-8.78, -3.671, 10.07], [-0.606, 2.098, 10.07], [-1.514, -1.573, 10.07], [-6.055, 7.342, 10.07], [-2.422, 8.391, 10.07], [-3.33, 4.72, 10.07], [-4.239, 1.049, 10.07], [-5.147, -2.622, 10.07], [-6.055, -6.293, 10.07], [-6.964, 3.671, 10.07], [-7.872, 0.0, 10.07], [-6.358, 1.573, 8.505], [-8.175, 7.866, 8.505], [-9.083, 4.195, 8.505], [-9.991, 0.524, 8.505], [-1.817, 6.293, 8.505], [-7.266, -2.098, 8.505], [-8.175, -5.768, 8.505], [-3.633, 12.586, 8.505], [-4.542, 8.915, 8.505], [-5.45, 5.244, 8.505], [-2.725, 2.622, 8.505], [-3.633, -1.049, 8.505], [-10.597, 2.622, 7.772], [-8.78, -3.671, 7.772], [-0.606, 2.098, 7.772], [-1.514, -1.573, 7.772], [-6.055, 7.342, 7.772], [-2.422, 8.391, 7.772], [-3.33, 4.72, 7.772], [-4.239, 1.049, 7.772], [-5.147, -2.622, 7.772], [-6.055, -6.293, 7.772], [-6.964, 3.671, 7.772], [-7.872, 0.0, 7.772], [-8.478, 2.098, 7.0], [-6.661, -4.195, 7.0], [-11.202, 4.72, 7.0], [-3.028, 10.488, 7.0], [-3.936, 6.817, 7.0], [-9.386, -1.573, 7.0], [-1.211, 4.195, 7.0], [-2.119, 0.524, 7.0], [-3.028, -3.146, 7.0], [-7.569, 5.768, 7.0], [-4.844, 3.146, 7.0], [-5.753, -0.524, 7.0]]}, "structure_after_dft": {"cell_A": [[-3.633, 12.586, 0.0], [-9.083, -9.439, 0.0], [0.0, 0.0, 30.576]], "symbols": ["Hf", "S", "S", "Hf", "S", "S", "Hf", "S", "S", "Hf", "S", "S", "Hf", "S", "S", "Hf", "S", "S", "Hf", "S", "S", "Hf", "S", "S", "Hf", "S", "S", "Hf", "S", "S", "Hf", "S", "S", "Hf", "S", "S", "Hf", "S", "S", "Si", "Si", "Si", "Si", "Si", "Si", "Si", "Si", "Si", "Si", "Si", "Si", "Ni", "Ni", "Ni", "Ni", "Ni", "Ni", "Ni", "Ni", "Ni", "Ni", "Ni", "Ni", "Si", "Si", "Si", "Si", "Si", "Si", "Si", "Si", "Si", "Si", "Si", "Si", "Si", "Si", "Si", "Si", "Si", "Si", "Si", "Si", "Si", "Si", "Si", "Si", "Ni", "Ni", "Ni", "Ni", "Ni", "Ni", "Ni", "Ni", "Ni", "Ni", "Ni", "Ni", "Si", "Si", "Si", "Si", "Si", "Si", "Si", "Si", "Si", "Si", "Si", "Si", "Si", "Si", "Si", "Si", "Si", "Si", "Si", "Si", "Si", "Si", "Si", "Si", "Ni", "Ni", "Ni", "Ni", "Ni", "Ni", "Ni", "Ni", "Ni", "Ni", "Ni", "Ni", "Si", "Si", "Si", "Si", "Si", "Si", "Si", "Si", "Si", "Si", "Si", "Si", "Si", "Si", "Si", "Si", "Si", "Si", "Si", "Si", "Si", "Si", "Si", "Si", "Ni", "Ni", "Ni", "Ni", "Ni", "Ni", "Ni", "Ni", "Ni", "Ni", "Ni", "Ni", "Si", "Si", "Si", "Si", "Si", "Si", "Si", "Si", "Si", "Si", "Si", "Si"], "positions_A": [[-18.508, -4.672, 22.074], [-18.498, -2.588, 23.515], [-16.69, -3.636, 20.621], [-20.335, -1.527, 22.113], [-20.304, 0.552, 23.569], [-18.525, -0.501, 20.646], [-22.141, 1.61, 22.163], [-22.144, 3.728, 23.57], [-20.335, 2.632, 20.685], [-16.682, -1.542, 22.076], [-16.664, 0.558, 23.503], [-14.847, -0.491, 20.617], [-18.505, 1.588, 22.1], [-18.488, 3.7, 23.52], [-16.69, 2.62, 20.585], [-20.326, 4.742, 22.117], [-20.328, 6.864, 23.517], [-18.522, 5.777, 20.617], [-14.854, 1.602, 22.06], [-14.872, 3.707, 23.468], [-13.024, 2.674, 20.581], [-16.704, 4.739, 22.06], [-16.703, 6.832, 23.499], [-14.904, 5.819, 20.578], [-18.516, 7.895, 22.075], [-18.513, 9.991, 23.516], [-16.696, 8.972, 20.642], [-11.222, 1.622, 22.098], [-11.252, 3.73, 23.5], [-9.402, 2.65, 20.646], [-13.061, 4.774, 22.057], [-13.074, 6.84, 23.513], [-11.254, 5.832, 20.612], [-14.894, 7.91, 22.093], [-14.892, 9.984, 23.566], [-13.076, 8.977, 20.679], [-16.678, 11.052, 22.112], [-16.693, 13.164, 23.516], [-14.844, 12.102, 20.682], [-0.016, -0.009, 17.834], [-1.819, 6.284, 17.763], [-2.709, 2.616, 17.836], [-3.635, -1.031, 17.829], [-4.541, -4.718, 17.752], [-4.561, 8.923, 17.778], [-5.448, 5.242, 17.754], [-6.342, 1.586, 17.78], [-7.259, -2.098, 17.761], [-8.172, -5.791, 17.785], [-9.086, 4.195, 17.755], [-9.998, 0.531, 17.762], [-4.23, 1.061, 17.048], [-6.056, 7.335, 17.04], [-6.97, 3.676, 17.04], [-7.871, 0.014, 17.04], [-8.768, -3.681, 17.04], [-5.134, -2.608, 17.044], [-6.05, -6.291, 17.04], [-10.618, 2.626, 17.044], [-11.518, -1.057, 17.04], [-3.325, 4.701, 17.044], [-9.685, -7.355, 17.048], [-1.528, -1.571, 17.048], [-2.12, 0.525, 16.352], [-3.934, 6.805, 16.341], [-4.844, 3.142, 16.341], [-5.745, -0.514, 16.35], [-6.652, -4.189, 16.341], [-3.024, -3.144, 16.34], [-7.57, 5.768, 16.329], [-8.489, 2.102, 16.342], [-9.386, -1.574, 16.352], [-1.207, 4.183, 16.349], [-7.575, -7.864, 16.342], [-12.123, 1.05, 16.349], [-10.597, 2.622, 14.769], [-8.78, -3.671, 14.769], [-0.606, 2.098, 14.769], [-1.514, -1.573, 14.769], [-6.055, 7.342, 14.769], [-2.422, 8.391, 14.769], [-3.33, 4.72, 14.769], [-4.239, 1.049, 14.769], [-5.147, -2.622, 14.769], [-6.055, -6.293, 14.769], [-6.964, 3.671, 14.769], [-7.872, 0.0, 14.769], [-2.119, 0.524, 13.967], [-3.936, 6.817, 13.967], [-4.844, 3.146, 13.967], [-5.753, -0.524, 13.967], [-6.661, -4.195, 13.967], [-3.028, -3.146, 13.967], [-7.569, 5.768, 13.967], [-8.478, 2.098, 13.967], [-9.386, -1.573, 13.967], [-1.211, 4.195, 13.967], [-7.569, -7.866, 13.967], [-12.111, 1.049, 13.967], [0.0, 0.0, 13.191], [-1.817, 6.293, 13.191], [-2.725, 2.622, 13.191], [-3.633, -1.049, 13.191], [-4.542, -4.72, 13.191], [-4.542, 8.915, 13.191], [-5.45, 5.244, 13.191], [-6.358, 1.573, 13.191], [-7.266, -2.098, 13.191], [-8.175, -5.768, 13.191], [-9.083, 4.195, 13.191], [-9.991, 0.524, 13.191], [-8.478, 2.098, 11.649], [-6.661, -4.195, 11.649], [-11.202, 4.72, 11.649], [-3.028, 10.488, 11.649], [-3.936, 6.817, 11.649], [-9.386, -1.573, 11.649], [-1.211, 4.195, 11.649], [-2.119, 0.524, 11.649], [-3.028, -3.146, 11.649], [-7.569, 5.768, 11.649], [-4.844, 3.146, 11.649], [-5.753, -0.524, 11.649], [0.0, 0.0, 10.862], [-1.817, 6.293, 10.862], [-2.725, 2.622, 10.862], [-3.633, -1.049, 10.862], [-4.542, -4.72, 10.862], [-4.542, 8.915, 10.862], [-5.45, 5.244, 10.862], [-6.358, 1.573, 10.862], [-7.266, -2.098, 10.862], [-8.175, -5.768, 10.862], [-9.083, 4.195, 10.862], [-9.991, 0.524, 10.862], [-10.597, 2.622, 10.075], [-8.78, -3.671, 10.075], [-0.606, 2.098, 10.075], [-1.514, -1.573, 10.075], [-6.055, 7.342, 10.075], [-2.422, 8.391, 10.075], [-3.33, 4.72, 10.075], [-4.239, 1.049, 10.075], [-5.147, -2.622, 10.075], [-6.055, -6.293, 10.075], [-6.964, 3.671, 10.075], [-7.872, 0.0, 10.075], [-6.358, 1.573, 8.499], [-8.175, 7.866, 8.499], [-9.083, 4.195, 8.499], [-9.991, 0.524, 8.499], [-1.817, 6.293, 8.499], [-7.266, -2.098, 8.499], [-8.175, -5.768, 8.499], [-3.633, 12.586, 8.499], [-4.542, 8.915, 8.499], [-5.45, 5.244, 8.499], [-2.725, 2.622, 8.499], [-3.633, -1.049, 8.499], [-10.597, 2.622, 7.794], [-8.78, -3.671, 7.794], [-0.606, 2.098, 7.794], [-1.514, -1.573, 7.794], [-6.055, 7.342, 7.794], [-2.422, 8.391, 7.794], [-3.33, 4.72, 7.794], [-4.239, 1.049, 7.794], [-5.147, -2.622, 7.794], [-6.055, -6.293, 7.794], [-6.964, 3.671, 7.794], [-7.872, 0.0, 7.794], [-8.478, 2.098, 7.08], [-6.661, -4.195, 7.08], [-11.202, 4.72, 7.08], [-3.028, 10.488, 7.08], [-3.936, 6.817, 7.08], [-9.386, -1.573, 7.08], [-1.211, 4.195, 7.08], [-2.119, 0.524, 7.08], [-3.028, -3.146, 7.08], [-7.569, 5.768, 7.08], [-4.844, 3.146, 7.08], [-5.753, -0.524, 7.08]]}}], "run_times": ["starting structure from the learned potential PET-MAD, 2 runs (147 to 183 atoms): 61 s each on 16 vCPUs (AMD EPYC).", "r²SCAN+rVV10 relaxation in our DFT code, 2 runs (147 to 183 atoms): 592 to 1,671 s each on 60 vCPUs (AMD EPYC).", "r²SCAN+rVV10 single point in our DFT code, 2 runs (147 to 183 atoms): 214 to 378 s each on 60 vCPUs (AMD EPYC).", "r²SCAN+rVV10 single points on the whole and its two parts in our DFT code, 2 runs (147 to 183 atoms): 235 to 753 s each on 60 vCPUs (AMD EPYC)."]}